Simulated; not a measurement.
{"film": "PtSi", "face": "PtSi(011)", "precursor": "Pt(CH3)3Cp", "co_reactants": ["SiH3Cl"], "abbreviations": {"CpH": "cyclopentadiene, C5H6", "Cp": "cyclopentadienyl, C5H5"}, "about": "A calculated cycle of thermal atomic layer deposition (ALD), in growth on one face of the film itself, so it says nothing of nucleation on another material. Its values are calculated, and use a measurement only where they say so. The precursor and the process may never have been tried, and volatility wasn't calculated. * marks an adsorbed species, (g) a gas and (s) a solid. Formulas show which atoms are joined, and no multiple bonds.", "caveat": "In rev-vdW-DF2's tests of this slab with Cl, CO and an adatom, a finer k-mesh than the energies' moved an energy of adsorption by up to 0.02 eV (1.4%), and more held layers by 0.11 eV (9.7%), where the percentages are of those energies' mean size.", "series": ["Thermal ALD on PtSi(011) with SiH3Cl, in which the metal's precursor changes", "Thermal ALD on PtSi(011) from Pt(CH3)3Cp, in which the co-reactant changes", "Thermal ALD from Pt(CH3)3Cp and SiH3Cl, in which the film or its face changes"], "conditions": "Pt(CH3)3Cp at 10 Pa for 2 s, then SiH3Cl at 100 Pa for 10 s, each followed by 5 s in vacuum.", "method": {"slab": "The slab was cut from the crystal at rev-vdW-DF2's lattice (a = 5.657, b = 3.626, c = 5.967 Å), and is 8.2 Å thick, with its lowest 50% of atoms held and Si outermost. In rev-vdW-DF2 it had the lowest surface energy of 37 endings of 9 low-index faces that aren't polar, each in its smallest cell, at chemical potentials midway between those of the film's equilibria with its two neighbouring solids.", "dft": "Plane-wave PAW DFT in our DFT code. Each adsorbed fragment and each step was calculated alone on a slab about 11 to 14 Å wide. Learned potentials proposed poses and paths, and rev-vdW-DF2 gave the structures and the adsorbates' harmonic vibrations. r²SCAN+rVV10, optB88-vdW and RPBE are single points on those. optB88-vdW is close kin to rev-vdW-DF2, so their agreement shows little. RPBE has no dispersion, and can leave a molecule unbound on those structures, which acts as a false barrier to its landing, so its kinetics means little for bulky precursors.", "network": "The steps were listed by rule: the loss of each ligand, the scissions of small fragments, chosen transfers of H and of ligands, and the ways to volatile products. A step outside that list may be faster. A metal complex or silane that any of our cycles doses is taken only in the pose in which it lands, even where a step makes it on the face. Some have a form that is lower by 0.2 to about 2 eV, so such a step can be far too slow. A larger ligand breaks down only by the one or two routes that a rough search with the learned potential PET-MAD found easiest, and takes H in one order. That choice matters: for one Ru precursor, adding other cycles' carbon fragments cut the growth 7 to 600 times, and the precursor's own deposition thousands of times.", "rates": "Harmonic transition-state theory, on the adsorbates' own modes less a saddle's lowest, with those under 50 cm⁻¹ raised to that, and ideal gases with their full entropy. There's no tunnelling, and equivalent paths count once. Diffusion and a molecule's landing in its adsorbed state are assumed to have no barrier. An atom joins or leaves a solid, with no barrier, as a bare adatom. On a flat face a lone one usually lies well above the solid, so the last ligand may leave more easily at a real step or island. A metal atom can also do so with one of the face's O, as at a kink, and in a further run with one halogen. Either can give etching, which may or may not be real. Where DFT's layers of a compound film's own elements, or of Al or Zn, gather into islands, atoms also pass straight between those and the solids, which can speed etching as well as growth, though a step's values are a lone adatom's. Other atoms first have to leave theirs.", "simulation": "Our own mean-field rate equations, with 15 sites a nm² and nothing fitted to measurements, ran from the clean face for up to 100 cycles. Residues can go on building up for thousands, so even a growth that isn't marked as still changing may later fall, or stop. By-products never return, one with a metal, Si or B but no C or H leaves no faster than its vapour pressure in that functional allows (where it isn't also a reactant, and the calculated solids and 100 Pa of O2 can make it up; RPBE's is often many powers of ten above the others', and can give false etching), and the face keeps its structure. In a cycle, residues stay on top and block the face, and a solid that their chemical potentials favour is only noted. The precursor was also run by itself, on the steps that all its cycles on this face share, and once more with its metal's carbides, nitrides, oxides and phosphides free to grow and one atomic layer of the film within reach. Any carbon of its own can also become graphite, with no barrier, in a third such run, and in no other. In those three its own O, and its N except on a nitride, are crowded as its other fragments are. No other solid has a surface of its own, so the model can miss the growth of an oxide that ends a real window. The cycles ended sooner only where they repeated exactly, or were very slow to integrate. Any others are marked as still changing if their deposit varied by over 5% plus 0.005 atoms a nm² in the last 30, unless they swing. A swing's mean can depend on the time steps. The metal and each calculated compound of the film's two elements can grow, with no barrier to nucleation or to mixing, though a bare metal atom reaches a compound only through its pure solid, and one atomic layer of the earlier film can react in each cycle, or in the whole of a reactant's run by itself. Many windows rest on that depth. Pt2Si3 is left out, as it's unstable to PtSi and Si at 300 °C in all four functionals. Si or B that nothing takes up stays adsorbed, so its dose limits itself by assumption. Bare foreign adatoms that are under 1e-20 a site name no solid, unless the face also holds islands of them, or bare carbon chains. A gas whose solids weren't calculated is assumed to have another halide's vapour pressure: PtCl2 takes PtI2's. In rev-vdW-DF2 at 300 °C, 37 pairs of one metal's like chlorides, bromides and iodides, of which at least one was under 100 Pa, differed by a mean 0.8 powers of ten (6% of the free energy of vaporisation), and Mo's and Rh's fluorides by up to 4.", "crowding": "A fragment's binding weakens as in DFT's layers of it, or of one with the same two or more atoms other than H, and steeply beyond the densest, which a small cell can make too sharp for a large ligand. Any other, and NH3, is raised by the layer's spreading pressure times its van der Waals footprint, and if it's volatile by at most its binding. Any attraction in DFT's layers is left out, unless single atoms gather into islands. A gas with a calculated vapour pressure counts as volatile above 1e-4 Pa, a sharp switch that can itself start or stop the growth. Only this cycle's own layers lend their curves, so another cycle on this face may crowd the same fragment differently. A molecule that may lie on top of the layer takes almost no room, so one that evaporates slowly can pile up past a layer. A metal complex's saddle is raised as its reactants are, and any other by the mean of its two sides. There are no hydrogen bonds between unlike species, so NH3 and H2O are hindered too much. In 5678 of our rev-vdW-DF2 calculations of a fragment or a saddle in a layer of another, made after this rule was chosen, the mean rise was 0.52 eV, and 0.80 eV by this rule, whose mean error was 0.50 eV (77% of the rises' mean size). 40% of those layers were of O, CO, Cl or F, and 75% on pure metals. A full layer can jam, since a step's products need their whole size in it, which can give a false lack of growth. Growth can be very sensitive to those sizes: making one residue 7% smaller cut one cycle's a hundredfold, and giving fragments that differ only in H their own sizes, in place of one, moved some onsets by over 200 K, in several functionals alike. The model also assumes that H crowds only H, that bare metal atoms crowd only each other, that a co-reactant's own O, N, halogen, Si, B, Al or Zn species crowd only each other (but for O beside a halide or oxide precursor), and that all the rest crowd each other. In DFT's layers those groups do crowd each other. The assumption stands in for a real layer's defects and for reactions on top of it, so the groups' amounts can add up to more than a real face holds. One further run has a single group. Where a layer was calculated in two cells, and its lone fragment binds more strongly in the wider one than in the narrower, that gain is left out, as is any smaller repulsion."}, "checks_against_measurements": ["This model missed our pass mark against published processes (70% of each outcome right, and temperatures within 50 K, better than guessing their median and 75% in order). So did an earlier version, whose cases guided its changes. It ran at its own doses, on flat faces, and is fitted to no case, but wasn't built blind to any. Growth counted, self-limited or not, at any temperature that the paper tried, unless one foreign solid stayed favoured. The figures are rev-vdW-DF2's. Its new cases are too few for a pass. Of 6 processes that grew the metal, it grew it in 3, but all of those are just old cases with one more dose. In 6 that grew an oxide or a nitride, it grew no metal, but nothing else either. For 7 precursors, its temperatures of decomposition were a mean 219 K from the published ones (42% of the absolute temperature; +162 K with its sign), or 120 K (23%; +40 K) if their carbon can become graphite, against 85 K for guessing their median. Many of the published ones are only upper bounds, and one is disputed. On the old cases, which are no test of the changes, it grew the metal in 19 of the 24 that did (RPBE in 4, and rev-vdW-DF2 in 2 if every adsorbate crowds every other), and wrongly in 3 of the 11 that didn't. It was off by 78 K (16%; +58 K) in 18 lowest reported temperatures of growth, against 47 K for guessing, and by 267 K (50%; +255 K) in 8 of decomposition, or 126 K (24%; +37 K) with graphite, against 86 K. Temperatures outside 50 to 650 °C count as those ends, and without graphite 9 of the 15 precursors didn't decompose below 650 °C. Most of the processes that grew the metal burn the ligands of Ru, Rh or Ir, and none confirms the model's growth from a chloride, or of a silicide or an aluminide.", "Against the tabulated enthalpies of 26 whole reactions of 12 precursors (halides, carbonyls and RuO₄), for each molecule of precursor, the mean absolute error was 1.57 eV (47% of the mean size) in rev-vdW-DF2, 1.59 (47%) in r²SCAN+rVV10, 1.94 (57%) in optB88-vdW and 1.76 (52%) in RPBE. Every one was too far uphill in every method, so the methods' spread doesn't show this error. VASP repeated three of them in all but RPBE, and was a further 0.05 to 0.36 eV uphill (2% to 13% of the error). In rev-vdW-DF2, 93 differences between them of over 0.3 eV (5.1 on average) were 15% off, and 95% had the right sign. So rev-vdW-DF2 missed our pass mark (0.5 eV and 15%). For 3 that burn two precursors' ligands, the mean absolute error was 5.53 eV (8.9% of the mean size) in rev-vdW-DF2, 4.46 (7.1%) in r²SCAN+rVV10, 5.67 (9.1%) in optB88-vdW and 4.88 (7.8%) in RPBE. So rev-vdW-DF2 missed our pass mark (the same).", "Against 15 barriers of small molecules on Ru, Rh, Ir and NiAl, derived from measurements (three are those of functionals that match molecular beams, one of them RPBE), the mean absolute error was 0.41 eV (46% of the mean size) in rev-vdW-DF2, 0.50 (55%) in r²SCAN+rVV10, 0.35 (39%) in optB88-vdW and 0.16 (18%) in RPBE. On average rev-vdW-DF2 put the 7 from the gas 0.56 eV (77%) too low, the 5 splittings on the surface 0.29 eV (31%) too low and the 3 recombinations 0.28 eV (22%) too high. In rev-vdW-DF2, 29 differences between them of over 0.2 eV (0.87 on average) were 58% off, and 86% had the right sign. So rev-vdW-DF2 missed our pass mark (0.2 eV and 25%, with differences under 50% off and 85% right in sign). RPBE met it. Trends between faces are barely tested. No measured case had a halogen, a precursor or a large ligand, or was on Mo or a silicide.", "Against 9 binding energies of H, O and small molecules on Ru, Rh and Ir, derived from measurements, the mean absolute error was 0.33 eV (29% of the mean size) in rev-vdW-DF2, 0.49 (43%) in r²SCAN+rVV10, 0.33 (29%) in optB88-vdW and 0.29 (25%) in RPBE. In rev-vdW-DF2, all of them were too strong. RPBE's error is mostly that of NH₃ and two alkanes, which it binds too weakly or not at all. In rev-vdW-DF2, 7 differences between them of over 0.2 eV (0.61 on average) were 25% off, and 100% had the right sign. So rev-vdW-DF2 missed our pass mark (0.2 eV and 25%, with differences under 50% off and 85% right in sign). Trends between faces are barely tested. No measured case had a halogen, a precursor or a large ligand, or was on Mo or a compound."], "this_network": {"fragments": 88, "steps": {"with a saddle": 118, "with no saddle on their lowest proposed path": 5, "with an estimated top": 6, "dropped, since a fragment of theirs falls apart by itself": 1}, "layers": 14}, "how_steps_are_given": "Each functional's list is the reaction energy and the barrier (electronic, in eV), and log10 of the rate constant per second at 200, 300 and 400 °C. All are for the bare face, and count from reactants that lie apart, so crowding changes them. A rate is the constant times each reactant's coverage, and a landing's is for one site at its dose's pressure. The bonds and the prefactor are rev-vdW-DF2's, and the prefactor goes with the electronic barrier at 300 °C. The lists of fastest steps rank only scissions, chosen transfers and desorption, and not additions or most other reverse steps, which may be faster.", "cycle": {"simulation": "rev-vdW-DF2's at 400 °C", "outcome": "no growth of PtSi, with solid C favoured", "route": "A closed route for one unit of film, which doesn't run at any useful rate. It's pieced together from the commonest steps in any of that simulation's cycles, with a preference for taking up a co-reactant and for ordinary by-products.", "net": {"reaction": "Pt(CH3)3Cp(g) + 2 SiH3Cl(g) → PtSi(s) + CpH(g) + SiCl2(g) + 3/2 C2H4(g) + 4 H2(g)", "electronic energy, and free energy at 200, 300 and 400 °C with each gas at 1 bar, in eV": {"rev-vdW-DF2": [0.0, -3.03, -3.57, -4.11], "r²SCAN+rVV10": [0.54, -2.49, -3.03, -3.57], "optB88-vdW": [0.11, -2.92, -3.46, -4.0], "RPBE": [0.05, -2.98, -3.52, -4.06]}, "agreement": "The functionals agree on the sign at 300 °C, where they differ by up to 0.54 eV, or 16% of its mean size.", "by_other_methods": {"about": "Enthalpy at 298 K, partly from measurement. The gases and the solid's free atoms are in each method, in Gaussians, with rev-vdW-DF2's vibrations. The atoms condense by their elements' measured enthalpies of sublimation (CRC Handbook, 2000), and a compound forms from its elements in rev-vdW-DF2. It has no spin–orbit coupling, whose lowering of a heavy atom would put deposition further downhill. No rate or simulation uses it. Against the tabulated enthalpies of 12 reductions of gaseous halides and oxides by H₂, the mean absolute error was 0.46 eV (20% of the mean size) in ωB97M-V, 0.55 (23%) in ωB97M(2) and 0.35 (15%) in CCSD(T). So ωB97M-V missed our pass mark (0.5 eV and 15%). On the 26 reactions by which the slabs' methods were checked, the mean absolute error was 0.72 eV (21% of the mean size) in ωB97M-V, 0.85 (25%) in ωB97M(2) and 0.32 (9.4%) in CCSD(T). On the 3 that burn ligands, the mean absolute error was 1.68 eV (2.7% of the mean size) in ωB97M-V, 1.68 (2.7%) in ωB97M(2) and 0.32 (2.1%) in CCSD(T) (on the 1 that gave a value). No scored case had Rh or Ir.", "enthalpy_at_25_°C_eV": {"CCSD(T)": -0.29, "ωB97M-V": -0.6, "ωB97M(2)": 0.03}}}, "doses": [{"dose": "Pt(CH3)3Cp", "sum": "Pt(CH3)3Cp(g) + Si* → PtSi(s) + cyclo[CCCHCHCH]* + 3/2 C2H4(g) + 5/2 H2(g)", "steps": [{"step": "Pt(CH3)3Cp(g) → Pt(CH3)3(Cp)*", "rev-vdW-DF2": [-0.83, 0.0, 3.7, 3.6, 3.6], "r²SCAN+rVV10": [-1.06, 0.0, 3.7, 3.6, 3.6], "optB88-vdW": [-0.91, 0.0, 3.7, 3.6, 3.6], "RPBE": [0.12, 0.12, -3.1, -2.6, -2.3]}, {"step": "Pt(CH3)3(Cp)* → Pt(CH3)2(Cp)* + CH3*", "rev-vdW-DF2": [-2.98, 0.38, 8.5, 9.2, 9.6], "r²SCAN+rVV10": [-3.38, 0.42, 8.1, 8.8, 9.3], "optB88-vdW": [-2.93, 0.36, 8.8, 9.4, 9.8], "RPBE": [-2.26, 0.52, 7.0, 7.9, 8.6], "bonds_at_the_saddle": "Pt–C 2.32 Å", "log10_prefactor": 12.5}, {"step": "Pt(CH3)2(Cp)* → Pt(CH3)2* + (Cp)*", "rev-vdW-DF2": [-0.56, 0.25, 10.6, 11.0, 11.3], "r²SCAN+rVV10": [-0.66, 0.24, 10.7, 11.1, 11.4], "optB88-vdW": [-0.49, 0.28, 10.3, 10.7, 11.1], "RPBE": [-1.01, 0.26, 10.4, 10.9, 11.2], "bonds_at_the_saddle": "Pt–C 2.69 Å", "log10_prefactor": 13.2}, {"step": "(Cp)* → cyclo[CCHCHCHCH]* + H*", "note": "Its lowest proposed path had no saddle. Any further barrier is the height of a pose on that path over the lowest one.", "rev-vdW-DF2": [-0.09, 0.4, 2.7, 4.4], "r²SCAN+rVV10": [-0.19, -0.6, 1.9, 3.7], "optB88-vdW": [-0.17, 1.36, 0.5, 2.8, 4.5], "RPBE": [-0.25, 1.22, 2.0, 4.1, 5.5], "log10_prefactor": 14.8}, {"step": "cyclo[CCHCHCHCH]* → cyclo[CCCHCHCH]* + H*", "rev-vdW-DF2": [0.07, 1.33, 0.5, 2.7, 4.2], "r²SCAN+rVV10": [-0.05, 1.39, -0.2, 2.1, 3.8], "optB88-vdW": [0.07, 1.39, -0.2, 2.1, 3.8], "RPBE": [-0.06, 1.26, 1.1, 3.2, 4.7], "bonds_at_the_saddle": "C–H 1.62 Å", "log10_prefactor": 14.3}, {"step": "Pt(CH3)2* → Pt(CH3)* + CH3*", "rev-vdW-DF2": [-0.85, 0.0, 12.8, 12.8, 12.8], "r²SCAN+rVV10": [-0.98, 0.0, 13.0, 13.1, 13.1], "optB88-vdW": [-0.86, 0.0, 13.0, 13.1, 13.0], "RPBE": [-0.94, 0.0, 13.0, 13.0, 13.0], "bonds_at_the_saddle": "Pt–C 3.02 Å", "log10_prefactor": 12.8}, {"step": "Pt(CH3)* → Pt* + CH3*", "rev-vdW-DF2": [-0.53, 0.36, 8.0, 8.7, 9.1], "r²SCAN+rVV10": [-0.62, 0.33, 8.4, 9.0, 9.4], "optB88-vdW": [-0.53, 0.32, 8.4, 9.0, 9.4], "RPBE": [-0.22, 0.46, 7.0, 7.8, 8.4], "bonds_at_the_saddle": "Pt–C 2.85 Å", "log10_prefactor": 11.8}, {"step": "CH3* → CH2* + H*", "times": "3", "rev-vdW-DF2": [0.87, 1.88, -6.5, -3.2, -0.9], "r²SCAN+rVV10": [0.83, 2.0, -7.8, -4.3, -1.8], "optB88-vdW": [0.9, 1.95, -7.2, -3.8, -1.4], "RPBE": [1.0, 2.07, -8.6, -4.9, -2.3], "bonds_at_the_saddle": "C–H 1.79 Å", "log10_prefactor": 13.3}, {"step": "2 CH2* → C2H4*", "times": "3/2", "rev-vdW-DF2": [-1.33, 0.98, 4.3, 6.1, 7.3], "r²SCAN+rVV10": [-1.36, 1.03, 3.7, 5.6, 6.9], "optB88-vdW": [-1.36, 0.9, 5.1, 6.7, 7.9], "RPBE": [-1.52, 0.82, 5.9, 7.4, 8.4], "bonds_at_the_saddle": "C–C 2.93 Å", "log10_prefactor": 14.6}, {"step": "C2H4* → C2H4(g)", "times": "3/2", "rev-vdW-DF2": [1.8, 1.8, -1.3, 1.9, 4.1], "r²SCAN+rVV10": [2.14, 2.14, -4.9, -1.1, 1.6], "optB88-vdW": [1.76, 1.76, -0.9, 2.2, 4.4], "RPBE": [1.32, 1.32, 3.8, 6.1, 7.7], "log10_prefactor": 17.7}, {"step": "2 H* → H2*", "times": "5/2", "rev-vdW-DF2": [1.23, 1.66, -3.5, -0.6, 1.4], "r²SCAN+rVV10": [1.59, 1.9, -6.1, -2.7, -0.3], "optB88-vdW": [1.2, 1.7, -4.0, -1.0, 1.1], "RPBE": [1.2, 1.7, -3.9, -0.9, 1.2], "bonds_at_the_saddle": "H–H 0.98 Å", "log10_prefactor": 14.0}, {"step": "H2* → H2(g)", "times": "5/2", "rev-vdW-DF2": [0.05, 0.05, 11.8, 11.7, 11.6], "r²SCAN+rVV10": [0.05, 0.05, 11.8, 11.8, 11.7], "optB88-vdW": [0.07, 0.07, 11.6, 11.5, 11.5], "RPBE": [-0.01, 0.0, 12.4, 12.3, 12.1], "log10_prefactor": 12.2}, {"step": "Pt* → Pt(s)", "reaction_energy_eV": {"rev-vdW-DF2": -0.51, "r²SCAN+rVV10": -0.51, "optB88-vdW": -0.49, "RPBE": -0.42}}, {"step": "Pt(s) + Si* → PtSi(s)", "reaction_energy_eV": {"rev-vdW-DF2": -1.54, "r²SCAN+rVV10": -1.6, "optB88-vdW": -1.52, "RPBE": -1.53}}]}, {"dose": "SiH3Cl", "sum": "cyclo[CCCHCHCH]* + 2 SiH3Cl(g) → CpH(g) + SiCl2(g) + 3/2 H2(g) + Si*", "steps": [{"step": "SiH3Cl(g) → SiH3Cl*", "times": "2", "rev-vdW-DF2": [-0.32, 0.0, 5.0, 5.0, 4.9], "r²SCAN+rVV10": [-0.35, 0.0, 5.0, 5.0, 4.9], "optB88-vdW": [-0.4, 0.0, 5.0, 5.0, 4.9], "RPBE": [0.19, 0.19, 0.5, 1.1, 1.6]}, {"step": "SiH3Cl* → SiH2Cl* + H*", "times": "2", "rev-vdW-DF2": [-1.31, 0.33, 8.6, 9.1, 9.5], "r²SCAN+rVV10": [-1.59, 0.29, 9.1, 9.5, 9.8], "optB88-vdW": [-1.24, 0.4, 7.9, 8.5, 8.9], "RPBE": [-1.35, 0.37, 8.2, 8.8, 9.2], "bonds_at_the_saddle": "Si–H 1.63 Å", "log10_prefactor": 12.0}, {"step": "SiH2Cl* → SiHCl* + H*", "times": "2", "rev-vdW-DF2": [-0.33, 0.5, 7.1, 8.0, 8.6], "r²SCAN+rVV10": [-0.35, 0.54, 6.7, 7.6, 8.3], "optB88-vdW": [-0.27, 0.58, 6.3, 7.3, 8.0], "RPBE": [-0.17, 0.69, 5.1, 6.3, 7.2], "bonds_at_the_saddle": "Si–H 2.02 Å", "log10_prefactor": 12.4}, {"step": "SiHCl* → SiCl* + H*", "times": "2", "rev-vdW-DF2": [-0.47, 0.46, 8.9, 9.7, 10.3], "r²SCAN+rVV10": [-0.59, 0.41, 9.5, 10.2, 10.7], "optB88-vdW": [-0.42, 0.52, 8.3, 9.2, 9.8], "RPBE": [-0.47, 0.47, 8.9, 9.7, 10.2], "bonds_at_the_saddle": "Si–H 1.96 Å", "log10_prefactor": 13.8}, {"step": "cyclo[CCCHCHCH]* + H* → cyclo[CCHCHCHCH]*", "rev-vdW-DF2": [-0.07, 1.25, 0.1, 2.4, 3.9], "r²SCAN+rVV10": [0.05, 1.44, -1.9, 0.7, 2.5], "optB88-vdW": [-0.07, 1.31, -0.6, 1.8, 3.5], "RPBE": [0.06, 1.32, -0.6, 1.8, 3.4], "bonds_at_the_saddle": "C–H 1.62 Å", "log10_prefactor": 13.4}, {"step": "cyclo[CCHCHCHCH]* + H* → (Cp)*", "note": "Its lowest proposed path had no saddle. Any further barrier is the height of a pose on that path over the lowest one.", "rev-vdW-DF2": [0.09, -2.1, 0.5, 2.3], "r²SCAN+rVV10": [0.19, 1.66, -4.2, -1.2, 0.9], "optB88-vdW": [0.17, 1.53, -2.9, -0.1, 1.8], "RPBE": [0.25, -2.2, 0.4, 2.3], "log10_prefactor": 13.3}, {"step": "(Cp)* + H* → CpH*", "rev-vdW-DF2": [-0.33, 1.12, 1.6, 3.6, 5.1], "r²SCAN+rVV10": [-0.27, 1.29, -0.2, 2.1, 3.8], "optB88-vdW": [-0.38, 1.12, 1.6, 3.7, 5.1], "RPBE": [-0.28, 1.11, 1.8, 3.8, 5.2], "bonds_at_the_saddle": "C–H 1.36 Å", "log10_prefactor": 13.5}, {"step": "CpH* → CpH(g)", "rev-vdW-DF2": [2.18, 2.18, -4.1, -0.2, 2.5], "r²SCAN+rVV10": [2.59, 2.59, -8.4, -3.8, -0.5], "optB88-vdW": [2.17, 2.17, -4.0, -0.1, 2.5], "RPBE": [1.18, 1.18, 6.6, 8.6, 10.0], "log10_prefactor": 19.0}, {"step": "SiCl* → Cl* + Si*", "rev-vdW-DF2": [-0.25, 0.35, 8.9, 9.5, 10.0], "r²SCAN+rVV10": [-0.47, 0.43, 8.0, 8.8, 9.3], "optB88-vdW": [-0.22, 0.36, 8.8, 9.4, 9.9], "RPBE": [-0.34, 0.45, 7.8, 8.6, 9.2], "bonds_at_the_saddle": "Si–Cl 2.35 Å", "log10_prefactor": 12.6}, {"step": "SiCl* + Cl* → SiCl2*", "rev-vdW-DF2": [0.47, 0.84, 3.8, 5.4, 6.5], "r²SCAN+rVV10": [0.6, 0.95, 2.7, 4.4, 5.6], "optB88-vdW": [0.43, 0.85, 3.8, 5.3, 6.4], "RPBE": [0.52, 0.99, 2.2, 4.0, 5.3], "bonds_at_the_saddle": "Si–Cl 3.04 Å", "log10_prefactor": 12.8}, {"step": "SiCl2* → SiCl2(g)", "rev-vdW-DF2": [2.11, 2.11, -4.5, -0.8, 1.8], "r²SCAN+rVV10": [2.44, 2.44, -7.9, -3.6, -0.6], "optB88-vdW": [2.11, 2.11, -4.5, -0.8, 1.8], "RPBE": [1.39, 1.39, 3.2, 5.6, 7.2], "log10_prefactor": 17.8}, {"step": "2 H* → H2*", "times": "3/2", "values": "as above"}, {"step": "H2* → H2(g)", "times": "3/2", "values": "as above"}]}]}, "competing_reactions": {"fastest_steps_of_each_reactant_and_ligand": {"Pt(CH3)3(Cp)*": [{"step": "Pt(CH3)3(Cp)* → Pt(CH3)3Cp(g)", "rev-vdW-DF2": [0.83, 0.83, 9.7, 11.0, 11.9], "r²SCAN+rVV10": [1.06, 1.06, 7.2, 9.0, 10.2], "optB88-vdW": [0.91, 0.91, 8.8, 10.3, 11.3], "RPBE": [-0.12, 0.0, 13.0, 13.1, 13.1], "log10_prefactor": 18.3}, {"step": "Pt(CH3)3(Cp)* → Pt(CH3)2(Cp)* + CH3*", "values": "as above"}, {"step": "Pt(CH3)3(Cp)* → Pt(cyclo[CCHCHCHCH])(CH3)3* + H*", "rev-vdW-DF2": [-1.56, 0.64, 6.9, 7.9, 8.5], "r²SCAN+rVV10": [-1.93, 0.65, 6.9, 7.8, 8.5], "optB88-vdW": [-1.61, 0.68, 6.5, 7.5, 8.2], "RPBE": [-0.95, 0.96, 3.6, 5.1, 6.1], "bonds_at_the_saddle": "C–H 1.52 Å", "log10_prefactor": 13.5}], "SiH3Cl*": [{"step": "SiH3Cl* → SiH3Cl(g)", "rev-vdW-DF2": [0.32, 0.32, 12.1, 12.5, 12.7], "r²SCAN+rVV10": [0.35, 0.35, 11.8, 12.2, 12.5], "optB88-vdW": [0.4, 0.4, 11.2, 11.8, 12.1], "RPBE": [-0.19, 0.0, 13.0, 13.1, 13.1], "log10_prefactor": 15.3}, {"step": "SiH3Cl* → SiH2Cl* + H*", "values": "as above"}, {"step": "SiH3Cl* → SiH3* + Cl*", "rev-vdW-DF2": [-1.37, 0.43, 7.3, 8.1, 8.6], "r²SCAN+rVV10": [-1.64, 0.42, 7.5, 8.2, 8.7], "optB88-vdW": [-1.31, 0.51, 6.5, 7.4, 8.0], "RPBE": [0.7, 4.5, 5.7, 6.6], "bonds_at_the_saddle": "Si–Cl 2.40 Å", "log10_prefactor": 11.9}], "CH3*": [{"step": "CH3* → CH2* + H*", "values": "as above"}, {"step": "CH3* → CH3(g)", "rev-vdW-DF2": [3.03, 3.03, -14.7, -9.3, -5.6], "r²SCAN+rVV10": [3.08, 3.08, -15.2, -9.8, -6.0], "optB88-vdW": [2.99, 2.99, -14.3, -9.0, -5.3], "RPBE": [2.65, 2.65, -10.7, -6.0, -2.8], "log10_prefactor": 17.3}], "(Cp)*": [{"step": "(Cp)* → cyclo[CCHCHCHCH]* + H*", "values": "as above"}, {"step": "(Cp)* → CHCHCHCHCH*", "rev-vdW-DF2": [0.3, 1.79, -4.5, -1.2, 1.1], "r²SCAN+rVV10": [0.24, 1.89, -5.5, -2.1, 0.4], "optB88-vdW": [0.15, 1.66, -3.1, -0.1, 2.0], "RPBE": [0.26, 1.69, -3.4, -0.3, 1.8], "bonds_at_the_saddle": "C–C 2.33 Å", "log10_prefactor": 14.5}]}, "the_precursor_alone": {"about": "One dose and purge of the precursor on the clean face at 400 °C, in rev-vdW-DF2's simulation.", "gases_given_off_less_taken_up_per_nm2": {"H2(g)": 1.2, "Pt(CH3)3Cp(g)": -1.1, "C2H4(g)": 0.39, "CpH(g)": 0.13}, "left_on_each_nm2": {"CH3*": 2.6, "cyclo[CCCHCHCH]*": 1.0, "H*": 0.15}, "one_of_its_routes": "5 PtSi(s) + Pt(CH3)3Cp(g) → Pt6Si5(s) + cyclo[CCCHCHCH]* + H2(g) + 3 CH3*", "steps": [{"step": "Pt(CH3)3Cp(g) → Pt(CH3)3(Cp)*", "values": "as above"}, {"step": "Pt(CH3)3(Cp)* → Pt(CH3)2(Cp)* + CH3*", "values": "as above"}, {"step": "Pt(CH3)2(Cp)* → Pt(CH3)2* + (Cp)*", "values": "as above"}, {"step": "(Cp)* → cyclo[CCHCHCHCH]* + H*", "values": "as above"}, {"step": "cyclo[CCHCHCHCH]* → cyclo[CCCHCHCH]* + H*", "values": "as above"}, {"step": "Pt(CH3)2* → Pt(CH3)* + CH3*", "values": "as above"}, {"step": "Pt(CH3)* → Pt* + CH3*", "values": "as above"}, {"step": "2 H* → H2*", "values": "as above"}, {"step": "H2* → H2(g)", "values": "as above"}, {"step": "Pt* → Pt(s)", "values": "as above"}, {"step": "6 PtSi(s) → Pt6Si5(s) + Si*", "reaction_energy_eV": {"rev-vdW-DF2": 0.8, "r²SCAN+rVV10": 0.7, "optB88-vdW": 0.73, "RPBE": 0.7}}, {"step": "Pt(s) + Si* → PtSi(s)", "values": "as above"}]}, "by_thermodynamics": {"about": "Each reactant's most favourable overall reaction by itself or with the film, whatever its rate, among the calculated solids and this network's gases, by rev-vdW-DF2's free energy at 300 °C.", "Pt(CH3)3Cp": {"reaction": "PtSi(s) + Pt(CH3)3Cp(g) → Pt2Si(s) + 9/2 C(s) + 7/2 CH4(g)", "electronic energy, and free energy at 200, 300 and 400 °C with each gas at 1 bar, in eV": {"rev-vdW-DF2": [-5.64, -6.93, -7.18, -7.41], "r²SCAN+rVV10": [-5.93, -7.22, -7.47, -7.7], "optB88-vdW": [-5.72, -7.01, -7.25, -7.49], "RPBE": [-5.15, -6.45, -6.69, -6.92]}, "agreement": "The functionals agree on the sign at 300 °C, where they differ by up to 0.78 eV, or 11% of its mean size."}, "SiH3Cl": {"reaction": "SiH3Cl(g) → 3/4 Si(s) + 1/4 SiCl4(g) + 3/2 H2(g)", "electronic energy, and free energy at 200, 300 and 400 °C with each gas at 1 bar, in eV": {"rev-vdW-DF2": [-0.21, -0.53, -0.59, -0.65], "r²SCAN+rVV10": [-0.18, -0.5, -0.56, -0.62], "optB88-vdW": [-0.17, -0.5, -0.56, -0.62], "RPBE": [-0.01, -0.33, -0.39, -0.45]}, "agreement": "The functionals agree on the sign at 300 °C, where they differ by up to 0.20 eV, or 38% of its mean size."}}, "decomposition_in_the_gas": {"method": "Single points in Gaussian bases in our DFT code, on PBE0-D3(BJ) structures, for the single steps that a search with the learned potential OrbMol-v2 found likeliest. Saddles have transition-state theory's rates, and bonds that break without one a ceiling, from rejoining at every collision. The rates are for 10 Pa of the vapour in 100 Pa of N2, and are forward ones alone, so less is lost where the products rejoin. Surfaces, chains and routes of several steps aren't counted, and can be far faster. Against 5 measured rates of silanes' and aluminium alkyls' eliminations at high pressure, the rates were off by a mean factor of 18.1 in ωB97M-V, 19.8 in PBE0-D3(BJ) and 86.0 in r²SCAN-D4. As free-energy barriers, in ωB97M-V, 8 differences between them of over 0.2 eV (0.68 on average) were 29% off, and 100% had the right sign. So ωB97M-V missed our pass mark (tenfold, with differences under 50% off and 85% right in sign). No transition metal's rate was checked, nor the slowing at low pressure. These rates aren't in the simulation.", "Pt(CH3)3Cp": {"fastest_at_400_°C": "Pt(CH3)3Cp → Pt(CH3)2Cp + CH3", "doubts": ["The total lacks Pt(CH3)3Cp → Pt(cyclo[CCHCHCHCH])(CH3)2 + CH4, which has no rate but may be faster."], "log10 of a ceiling on the calculated channels' forward rate per second at 200, 300 and 400 °C": {"ωB97M-V": [-4.9, -0.8, 2.1], "PBE0-D3(BJ)": [-4.5, -0.5, 2.4], "r²SCAN-D4": [-3.4, 0.5, 3.2], "ωB97M(2)": [-6.5, -2.1, 1.0], "CCSD(T)": [-6.0, -1.7, 1.3]}}, "SiH3Cl": {"fastest_at_400_°C": "SiH3Cl → SiHCl + H2", "log10 of the calculated channels' forward rate per second at 200, 300 and 400 °C": {"ωB97M-V": [-16.1, -11.2, -7.7], "PBE0-D3(BJ)": [-14.9, -10.2, -6.9], "r²SCAN-D4": [-14.4, -9.8, -6.6], "ωB97M(2)": [-17.2, -12.1, -8.5], "CCSD(T)": [-16.5, -11.5, -8.0]}}}}, "simulated_growth": {"about": "Simulated every 25 °C. Growth is the metal's atoms a nm² in the last cycle, and counts from 0.15. It's unlimited, as in chemical vapour deposition, if it's over 30 or if a dose of the precursor by itself still deposits over a quarter as much after 200 to 1,900 s of it, on the shared steps, which lack any traps or routes that this cycle's add. That deposit may then still be changing, by tenfold or more. What one reactant deposits otherwise is named at about that share, and etching is a net loss of the metal. Such rates assume an endless supply of gas. Self-limited growth needn't be saturated, since the cycle may clear the residues that stop a reactant by itself. A window is where growth is self-limited, the metal's share of the deposit is within 9 at.% of the film's, the precursor doesn't go on depositing with its residues, and no foreign solid is named. One is named only if it's favoured at the end of every dose (in unlimited growth, of the precursor's), among the elements and the incomplete set of compounds, nearly all binary, that were calculated. The face also has to hold over one atom a nm² of each of its foreign elements, even if only in whole ligands, so a solid may be favoured within a window too. Of several, the one that gains most for each of its atoms is named, though another may be more stable. All four functionals put every checked deposition from a halide, a carbonyl or RuO4 too far uphill, by about half of its enthalpy's mean size, so a lack of growth, or etching, may be false even where they agree.", "doubt": "The precursor's carbon has no sink in the model's main runs, so any that stays shuts the face, and limits the growth by assumption. A lack of deposition by the precursor alone, or a window's upper end, is therefore no sign that it's stable. In the other limit, if its carbon can also become graphite with no barrier, which may be too easy, the precursor alone first goes on depositing at 650 °C in rev-vdW-DF2. Only bare C atoms and chains become graphite, so any other fragments can jam the face, and delay that by over 100 K. Near or below the simulated amounts of Si*, DFT's layers rebuild the face or react, so their saturation is unsure, and a real face may go on reacting.", "rev-vdW-DF2": {"outcomes": {"50 to 200 °C": "no growth of PtSi", "225 to 250 °C": "no growth of PtSi, with solid SiC favoured", "275 to 300 °C": "no growth of PtSi, with solid C favoured", "325 °C": "no growth of PtSi, with solid SiC favoured", "350 to 450 °C": "no growth of PtSi, with solid C favoured", "475 to 650 °C": "no growth of PtSi, with solid SiC favoured"}, "°C": [100, 150, 200, 250, 300, 350, 400], "Pt in a cycle": [0, 0, 0, 0, 0.008, 0.014, 0.0083], "Si in a cycle": [0, 0, 0, 0, 0.008, 0.014, 0.0083], "Pt from the precursor alone, with no sink for its carbon": [0, 0, 0, 0, 0, 0.016, 0.0087], "Pt from the precursor alone, if its residues can form solids, and its carbon graphite, with no barrier": [0, 0, 0, 0, 0, 0.016, 0.0087], "still_changing_in_the_last_cycle": "350 and 500 to 575 °C", "C left in broken ligands by its first dose": [0.9, 2.4, 4.0, 4.4, 4.6, 4.6, 5.0], "at_400_°C_where_the_cycles_give_no_growth": {"left_on_each_nm2": {"Si*": 16, "cyclo[CCCHCHCH]*": 3.2}, "most_limiting_step": "The face is still slowly filling with C, of which the doses remove less than they bring."}}, "r²SCAN+rVV10": {"outcomes": {"50 to 225 °C": "no growth of PtSi", "250 to 650 °C": "no growth of PtSi, with solid SiC favoured"}, "°C": [100, 150, 200, 250, 300, 350, 400], "Pt in a cycle": [0, 0, 0, 0, 0, 0.021, 0.0051], "Si in a cycle": [0, 0, 0, 0, 0, 0.021, 0.0051], "Pt from the precursor alone, with no sink for its carbon": [0, 0, 0, 0, 0, 0.013, 0.022], "Pt from the precursor alone, if its residues can form solids, and its carbon graphite, with no barrier": [0, 0, 0, 0, 0, 0.013, 0.022], "still_changing_in_the_last_cycle": "375 to 425 °C", "C left in broken ligands by its first dose": [2.5, 4.2, 5.8, 5.3, 5.0, 5.1, 5.2], "at_400_°C_where_the_cycles_give_no_growth": {"left_on_each_nm2": {"Si*": 16, "cyclo[CCCHCHCH]*": 3.8, "H*": 0.23}, "most_limiting_step": "The face is still slowly filling with C, of which the doses remove less than they bring."}}, "optB88-vdW": {"outcomes": {"50 to 200 °C": "no growth of PtSi", "225 °C": "no growth of PtSi, with solid C favoured", "250 to 350 °C": "no growth of PtSi, with solid SiC favoured", "375 °C": "no growth of PtSi, with solid C favoured", "400 to 650 °C": "no growth of PtSi, with solid SiC favoured"}, "°C": [100, 150, 200, 250, 300, 350, 400], "Pt in a cycle": [0, 0, 0, 0, 0.0081, 0.024, 0.0071], "Si in a cycle": [0, 0, 0, 0, 0.0081, 0.024, 0.0071], "Pt from the precursor alone, with no sink for its carbon": [0, 0, 0, 0, 0, 0.021, 0.0077], "Pt from the precursor alone, if its residues can form solids, and its carbon graphite, with no barrier": [0, 0, 0, 0, 0, 0.021, 0.0077], "still_changing_in_the_last_cycle": "350 to 375 and 525 to 650 °C", "earlier_cycles_that_did_grow_where_the_last_doesn't,_if_ten_or_more": {"375 °C": 10, "400 °C": 14}, "C left in broken ligands by its first dose": [2.2, 3.8, 4.7, 4.9, 4.9, 5.0, 5.5], "at_400_°C_where_the_cycles_give_no_growth": {"left_on_each_nm2": {"Si*": 16, "cyclo[CCCHCHCH]*": 4.3}, "most_limiting_step": "The face is still slowly filling with C, of which the doses remove less than they bring."}}, "RPBE": {"outcomes": {"50 to 650 °C": "no growth of PtSi"}, "°C": [100, 150, 200, 250, 300, 350, 400], "Pt in a cycle": [0, 0, 0, 0, 0, 0, 0], "Si in a cycle": [0, 0, 0, 0, 0, 0, 0], "Pt from the precursor alone, with no sink for its carbon": [0, 0, 0, 0, 0, 0, 0], "Pt from the precursor alone, if its residues can form solids, and its carbon graphite, with no barrier": [0, 0, 0, 0, 0, 0, 0], "C left in broken ligands by its first dose": [0, 0, 0, 0, 0, 0, 0], "at_400_°C_where_the_cycles_give_no_growth": {"left_on_each_nm2": {"Si*": 10}, "most_limiting_step": "Pt(CH3)3(Cp)* → Pt(CH3)2(Cp)* + CH3*, in the dose and purge of Pt(CH3)3Cp. Its barrier on the bare face is 0.52 eV. Made ten times faster both ways, it raises the growth a few cycles later from 6.3e-06 to 4.2e-05, the most of 17 tried that pile up no residue. Over the last 20 of 200 more cycles the mean growth is 4.2e-05 with that haste, and 6.3e-06 without."}}, "rev-vdW-DF2, if every adsorbate crowds every other": {"50 to 225 °C": "no growth of PtSi", "250 to 275 °C": "no growth of PtSi, with solid C favoured", "300 to 325 °C": "no growth of PtSi, with solid SiC favoured", "350 to 650 °C": "no growth of PtSi"}, "rev-vdW-DF2, if a metal atom can join or leave the film with one halogen, as at a kink": {"50 to 200 °C": "no growth of PtSi", "225 to 250 °C": "no growth of PtSi, with solid SiC favoured", "275 to 300 °C": "no growth of PtSi, with solid C favoured", "325 °C": "no growth of PtSi, with solid SiC favoured", "350 to 450 °C": "no growth of PtSi, with solid C favoured", "475 to 650 °C": "no growth of PtSi, with solid SiC favoured"}}, "one_simulated_cycle": {"about": "Cycle 100 of rev-vdW-DF2's simulation at 400 °C, on each nm². Only the largest amounts are given.", "doses": [{"dose": "Pt(CH3)3Cp", "gases_given_off_less_taken_up": {"H2(g)": 0.013, "Pt(CH3)3Cp(g)": -0.0083, "C2H4(g)": 0.0078}, "left_after_its_purge": {"Si*": 16, "cyclo[CCCHCHCH]*": 3.2}, "change_in_solids": {}}, {"dose": "SiH3Cl", "gases_given_off_less_taken_up": {"H2(g)": 0.032, "SiH3Cl(g)": -0.017, "SiCl2(g)": 0.0082}, "left_after_its_purge": {"Si*": 16, "cyclo[CCCHCHCH]*": 3.2}, "change_in_solids": {}}], "atoms_still_piling_up_in_each_cycle": {"C": 0.039, "H": 0.023}}, "simulated_window_up_to_400_°C": {"rev-vdW-DF2": "none", "r²SCAN+rVV10": "none", "optB88-vdW": "none", "RPBE": "none", "agreement": "No functional has one.", "rev-vdW-DF2, if every adsorbate crowds every other": "none", "rev-vdW-DF2, if a metal atom can join or leave the film with one halogen, as at a kink": "none"}}